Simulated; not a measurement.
{"formula": "Ra2GdOsO6", "space_group": "Fm-3m", "property": "Mössbauer parameters", "of": {"nucleus": "155Gd"}, "method": {"name": "r²SCAN", "program": "dft", "known_error": "In our tests its isomer shifts missed 17 measured ones by 0.02 mm/s on average, of a range of 0.7."}, "notes": ["The parameters are for atoms at rest. Velocities are for the γ ray of 86.5 keV. The coupling is eQVzz, for the ground level's tabulated quadrupole moment Q of +1270 mb (Stone, IAEA, INDC(NDS)-0833, 2021).", "The isomer shift is against a source in SmPd₃, from the density at the nucleus by a straight line that is fitted to the measured shifts of 17 sites. Thirteen of those sites are in closely related silicides, and none is in an oxide. In our tests on three metals, Vzz was 0.4 to 1.6 times the measured one.", "Spin–orbit coupling is left out, which can move the gradients at and beside Gd and Os. In our tests it moved some heavy elements' by next to nothing, and Bi's in Bi₂Se₃ by over half.", "The gradients are those of the magnetic state, whose order, uneven filling of the orbitals or slight distortion can give a site a gradient or an asymmetry that the structure's symmetry forbids.", "The remaining notes are on the crystal's structure and ground state.", "Nearly all the compounds of Ra from which the hull is built are copies of like elements' compounds, so a missing competing phase is likelier than usual.", "The magnetic orders were compared without spin–orbit coupling, which is strong on Os, and can change which is lowest.", "r²SCAN can choose the wrong magnetic order, or give one to a crystal that really has none."], "caution": "The crystal's structure or ground state is in some doubt; see the notes after the results.", "values": {"sites": {"Gd": {"isomer_shift_mm_per_s": 0.51, "quadrupole_coupling_mm_per_s": -0.07, "Vzz_1e21_V_per_m2": -0.153, "asymmetry": 0, "Vzz_axis": "along ⟨100⟩ (towards a neighbouring O)"}}}, "structure": {"cell": {"a": 8.517}, "sites": [["Ra", "8c", 0.25, 0.25, 0.25], ["Gd", "4a", 0, 0, 0], ["Os", "4b", 0.5, 0.5, 0.5], ["O", "24e", 0.2678, 0, 0]], "relaxed_in": "r²SCAN", "starting_structure": "a guess, made by putting other elements into another crystal's structure, with its cell estimated from like compounds, by learned potentials and a fit to DFT's volumes"}, "ground_state": {"method": "r²SCAN", "program": "dft", "energy_above_hull_meV_per_atom": 0, "magnetic_order": "antiferromagnetic"}, "notes_on_the_results": {"notes": ["No hyperfine field is given, since in our tests at Eu and Gd its contact part was 3 to 8 times the whole measured field.", "The structure's symmetry would allow no gradient at Gd, but the magnetic order, or a distortion too slight to be shown, breaks that symmetry.", "The remaining notes are on the crystal's structure and ground state.", "Without a U, the gap in r²SCAN of a compound with moments on an open d shell can be several times too narrow."]}, "run_times": {"this_property": ["r²SCAN single point with electric field gradients (20 atoms, 108 k-points, spin-polarised): 47 s on 4 vCPUs (Intel Xeon)."]}}